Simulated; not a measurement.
{"title": "Mo dissolved in PtAl₂", "series": ["Guests in PtAl₂, on the Al site", "Guests in PtAl₂, on the Pt site", "Mo in intermetallic compounds, on a host atom's site"], "method": "Plane-wave PAW DFT in our DFT code, in a neutral periodic cell of the ideal crystal, of fixed size, at 0 K, with no zero-point energy or spin–orbit coupling. The learned potential PET-OMat-S 1.0 proposed starting structures, and gives none of the values. r²SCAN relaxed them with quicker settings: a 2×2×2 k-mesh, a smearing of 0.2 eV, coarser grids, larger cores for a host's late metals, and plane waves that fade out around 390 eV. r²SCAN's energies are single points at those structures, on a 6×6×6 mesh (interpolated from a coarser one) with that cutoff at 570 eV and a search for lower electronic and magnetic states, and are extrapolated from a smearing of 0.1 eV to none. PBEsol, RPBE and optB86b-vdW gave single points on the coarse mesh, with spin only where r²SCAN has moments and with those structures stretched to each one's own lattice, and take r²SCAN's correction for the mesh.", "definitions": "A solution energy is that of putting one guest atom in the crystal, and is positive where that costs energy. The guest comes from body-centred cubic Mo. A removed host atom goes to a reservoir at either of two limits. Each is where the host meets that pure element (face-centred cubic Pt; face-centred cubic Al) or, if that comes first, where the other element's vacancies cost nothing. Each method has its own limits, which are named as in r²SCAN. These are outer bounds, which ignore antisites, the host's other compounds and any that the guest would form. A relaxation volume is by how much the defect would swell a free crystal, from the cell's pressure. The strain energy is roughly what that swelling would take off the solution energy, and hasn't been taken off. A route's highest saddle includes the making of any vacancy, and so is its activation energy in equilibrium, along its easiest direction. Routes and sites that aren't listed aren't compared, and may be lower.", "known_errors": "These solution energies haven't been checked against measurements. In compounds, activation energies were on average 51% off the measured ones, and 9 of 10 were too high. That misses our mark for the values. In tests, a final mesh 1.6 times as dense moved 9 solution energies by 0.03 eV on average (0.9% of their size, and 0.06 eV at most). Cells of twice the size moved 15 solution energies by 0.05 eV on average (1.4% of their size, and 0.19 eV at most). VASP in our DFT code's place moved 9 solution energies by 0.01 eV on average (0.3% of their size, and 0.03 eV at most).", "doubts": ["Some of these results are doubtful; see the notes after them."], "host": {"name": "PtAl₂", "structure": "fluorite", "space_group": "Fm-3m (225)", "r²SCAN lattice constants, Å": [5.906, 5.906, 5.906], "r²SCAN bulk modulus, GPa": 141, "supercell": "96 sites, at least 11.81 Å from their images", "formation energy, eV per atom": {"r²SCAN": -0.97, "PBEsol": -0.87, "RPBE": -0.88, "optB86b-vdW": -0.88}, "r²SCAN mean Bader charges, e": {"Pt": -4.03, "Al": 2.02}, "r²SCAN chemical potentials, in eV from the pure elements'": {"Pt-rich": {"Pt": 0.0, "Al": -1.45}, "Al-rich": {"Pt": -2.9, "Al": 0.0}}}, "sites": {"on the Pt site": {"solution energy, eV": {"against pure Pt": {"r²SCAN": 4.73, "PBEsol": 4.44, "RPBE": 4.25, "optB86b-vdW": 4.32}, "Pt-rich": {"r²SCAN": 4.73, "PBEsol": 4.44, "RPBE": 4.25, "optB86b-vdW": 4.32}, "Al-rich": {"r²SCAN": 1.83, "PBEsol": 1.84, "RPBE": 1.61, "optB86b-vdW": 1.66}}, "agreement": "r²SCAN, PBEsol, RPBE and optB86b-vdW put its value against pure Pt from 4.25 to 4.73 eV, a spread of 10% of r²SCAN's value.", "in r²SCAN": {"guest's nearest atoms' distances, Å": {"Al": [2.58, 2.58, 2.58, 2.59, 2.59, 2.59, 2.59, 2.59]}, "guest's Bader charge, e": -3.34, "guest's Bader volume, Å³": 36.4, "guest's moment, μB": 0.0, "relaxation volume, Å³": 4.2, "those distances in the perfect crystal, Å": {"Al": [2.56, 2.56, 2.56, 2.56, 2.56, 2.56, 2.56, 2.56]}, "guest's distance from the site, Å": 0.03, "largest move of a host atom, Å": 0.05, "strain energy of the fixed cell, eV": 0.0, "atoms around the guest (x y z from it, Å)": "Al 1.49 -1.50 -1.48; Al 1.49 1.51 -1.47; Al -1.51 -1.49 -1.47; Al -1.51 1.50 -1.46; Al 1.47 -1.49 1.52; Al 1.47 1.49 1.52; Al -1.50 -1.48 1.51; Al -1.50 1.48 1.51"}}, "on the Al site": {"solution energy, eV": {"against pure Al": {"r²SCAN": 2.41, "PBEsol": 2.39, "RPBE": 2.26, "optB86b-vdW": 2.41}, "Pt-rich": {"r²SCAN": 0.96, "PBEsol": 1.09, "RPBE": 0.94, "optB86b-vdW": 1.08}, "Al-rich": {"r²SCAN": 2.41, "PBEsol": 2.39, "RPBE": 2.26, "optB86b-vdW": 2.41}}, "agreement": "r²SCAN, PBEsol, RPBE and optB86b-vdW put its value against pure Al from 2.26 to 2.41 eV, a spread of 6% of r²SCAN's value.", "in r²SCAN": {"guest's nearest atoms' distances, Å": {"Pt": [2.56, 2.56, 2.56, 2.56], "Al": [2.96, 2.96, 2.96, 2.96, 2.96, 2.97]}, "guest's Bader charge, e": 0.83, "guest's Bader volume, Å³": 16.3, "guest's moment, μB": 0.0, "relaxation volume, Å³": 2.2, "those distances in the perfect crystal, Å": {"Pt": [2.56, 2.56, 2.56, 2.56], "Al": [2.95, 2.95, 2.95, 2.95, 2.95, 2.95]}, "guest's distance from the site, Å": 0.0, "largest move of a host atom, Å": 0.02, "strain energy of the fixed cell, eV": 0.0, "atoms around the guest (x y z from it, Å)": "Pt 1.48 -1.48 -1.48; Pt 1.48 1.48 1.48; Pt -1.48 -1.48 1.48; Pt -1.48 1.48 -1.48; Al 0.00 0.00 -2.96; Al 0.00 -2.96 0.00; Al -2.96 0.00 0.00; Al 2.96 0.00 0.00; Al 0.00 2.96 0.00; Al 0.00 0.00 2.97"}}}, "compared": {"Pt-rich": {"lowest of these sites": {"r²SCAN": "Al site", "PBEsol": "Al site", "RPBE": "Al site", "optB86b-vdW": "Al site"}, "each route's highest saddle over the guest on its lowest site, eV": {"by Al vacancies": {"r²SCAN": 2.33, "PBEsol": 2.64, "RPBE": 2.1, "optB86b-vdW": 2.38}}}, "Al-rich": {"lowest of these sites": {"r²SCAN": "Pt site", "PBEsol": "Pt site", "RPBE": "Pt site", "optB86b-vdW": "Pt site"}, "each route's highest saddle over the guest on its lowest site, eV": {"by Al vacancies": {"r²SCAN": 4.35, "PBEsol": 4.48, "RPBE": 4.07, "optB86b-vdW": 4.45}}}}, "notes_on_the_results": {"doubts": ["The route by Al vacancies has doubts, which its own record lists."]}, "run_times": ["r²SCAN relaxation of the perfect supercell, in our DFT code (96 atoms): 54 s on 16 vCPUs (Intel Xeon).", "r²SCAN single points at the full cutoff, on the fine mesh with a search for lower electronic states, and on the coarse mesh, in our DFT code, 3 runs (96 atoms): 28 to 37 s each on one H100.", "single points in PBEsol, RPBE, optB86b-vdW, in our DFT code, 3 runs (96 atoms): 12 to 15 s each on one H100.", "relaxations of a reference crystal or molecule in each functional, in our DFT code, 8 runs (1 to 3 atoms): 6 to 16 s each on 8 vCPUs (AMD EPYC, Intel Xeon).", "a search for single sites' forms with the learned potential PET-OMat-S 1.0, which only proposes structures, 2 runs (96 atoms): 55 to 69 s each on 4 vCPUs (AMD EPYC).", "r²SCAN relaxations of one site, in our DFT code, 2 runs (96 atoms): 100 to 117 s each on 8 vCPUs (AMD EPYC)."]}